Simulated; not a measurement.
{"formula": "CaCuAs", "space_group": "P6_3/mmc", "property": "orbital make-up of the electronic states", "method": {"name": "r²SCAN, with Löwdin's projections of the states", "program": "our DFT code", "known_error": "In our tests on 61 crystals, our DFT code and VASP agreed within 0.05 eV on a centre and 1 point on a share nine times in ten, but another choice of orbitals often changes a share by 10 to 60% of itself, and typically moves a centre by 0.1 eV, or by 0.3 for an early metal's d and 0.7 for a metal's p."}, "notes": ["Our DFT code projects the states on free atoms' orbitals, made orthogonal by Löwdin's method, and our own script averages over energy, so counts and shares are approximate.", "A shell's centre is the mean energy of the middle 80% of its filled states, over all its element's atoms, and its marks are the means around their 10% and 90% points. Its count includes its share of the bonds, so a formally empty shell has one too.", "Energies are from the valence-band top, and states are counted down to −12 eV, or −17 for As 4s and As 4p. A shell may have gaps between its marks, so its centre is a mean and needn't be a level. Weight in a distant band can pull a mark far out, and the centre too.", "The shares of the highest filled and the lowest empty state are means over any states that are degenerate with them. Those within 0.3 eV can differ, since a flatter band nearby can outweigh that state.", "The rest of the states lies in shells that aren't named, such as most elements' outer s, or in no orbital, as between the atoms. Most metals' empty p shells aren't projected on, so their neighbours' counts and shares take in part of that weight.", "The empty d shell of Ca is projected on for the shares, and not for the counts.", "The d shell of Ca is wide enough to take in part of the neighbours' states, so its weight in the filled states can be too high."], "caution": "The crystal's structure or ground state is in some doubt; see the notes after the results.", "values": {"filled_shells": {"Cu 3d": {"electrons_per_atom": 9.8, "centre_eV": -3.72, "lower_mark_eV": -4.7, "upper_mark_eV": -2.5}, "As 4s": {"electrons_per_atom": 1.7, "centre_eV": -11.87, "lower_mark_eV": -12.3, "upper_mark_eV": -8.6}, "As 4p": {"electrons_per_atom": 4.7, "centre_eV": -3.65, "lower_mark_eV": -5.8, "upper_mark_eV": -1.7}}, "shares_within_0.3_eV_of_the_valence_band_top_percent": {"As 4p": 63, "Cu 3d": 25, "Ca 3d": 6, "the rest": 6}, "shares_within_0.3_eV_of_the_conduction_band_bottom_percent": {"Ca 3d": 64, "As 4p": 4, "Cu 3d": 1, "the rest": 30}, "shares_of_the_highest_filled_state_percent": {"As 4p": 70, "Cu 3d": 25, "the rest": 5}, "shares_of_the_lowest_empty_state_percent": {"Ca 3d": 61, "As 4p": 4, "the rest": 34}}, "structure": {"cell": {"a": 4.158, "c": 7.945}, "sites": [["Ca", "2a", 0, 0, 0], ["Cu", "2c", "1/3", "2/3", 0.25], ["As", "2d", "1/3", "2/3", 0.75]], "relaxed_in": "r²SCAN", "starting_structure": "a calculated one from the Materials Project"}, "ground_state": {"method": "r²SCAN", "program": "our DFT code", "energy_above_hull_meV_per_atom": 0, "magnetic_order": "none"}, "notes_on_the_results": {"notes": ["The remaining notes are on the crystal's structure and ground state.", "In r²SCAN, a gap as narrow as this crystal's is often half the real one, or less."]}, "run_times": {"this_property": ["Our DFT code, r²SCAN single point with density of states, 2 runs (6 atoms, 256 k-points, 1,575-point k-mesh for the density of states): 8 s each on 4 vCPUs (AMD EPYC).", "Of these, the runs added for the analysis of the shells used 32 vCPU-seconds.", "Of these, the runs added for the analysis of the band edges used 32 vCPU-seconds."]}}